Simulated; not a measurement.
{"formula": "MnO", "space_group": "R-3m", "property": "the optical frequencies, with the atoms that move in each", "method": {"name": "lattice dynamics at Γ, starting from the crystal as relaxed in revTPSS", "program": "VASP 6.6.1", "run_in": "revTPSS", "as_run": ["VASP calculated the vibrations at Γ from displacements in revTPSS, for the relaxed crystal, in its magnetic order."], "in_general": "The harmonic frequencies at the zone centre of the primitive cell are calculated in the ground state's own method and magnetic order, for a metal or an insulator. They leave out the longitudinal shift, anharmonicity and the rest of the zone, so they can't show that a crystal is stable. Against 15 or more crystals' measurements, r²SCAN's and HSE06's highest frequency was typically 2 or 3% off, more if soft. Our DFT code gives the force constants, or VASP the forces on displaced atoms, from which our own scripts take them. The scripts impose the crystal's symmetry and the acoustic sum rule, and find the modes."}, "structure": {"cell": {"a": 3.162, "c": 7.391}, "sites": [["Mn", "3a", 0, 0, 0], ["O", "3b", 0, 0, 0.5]], "relaxed_in": "revTPSS", "starting_structure": "a measured one from the Crystallography Open Database"}, "values": {"lowest_optical_vibration_at_Γ_in_cm⁻¹": 163, "highest_vibration_at_Γ_without_the_longitudinal_shift_in_cm⁻¹": 288}, "notes_on_the_results": {"notes": ["VASP calculated the vibrations at Γ from displacements in revTPSS, for the relaxed crystal, in its magnetic order.", "Optical vibrations at Γ in cm⁻¹, each with the element that has the largest share of its kinetic energy: 163 (×2, 77% O), 288 (77% O). In a polar crystal these are the transverse frequencies.", "Each element's frequency in cm⁻¹, if one of its atoms moved in every primitive cell, all in step, with the other atoms held, as a root mean square over sites and directions: Mn 101 and O 187. That leaves out the forces between an atom and its own copies, the nearest 3.1 Å away, so an atom that moved alone could be far faster. The root mean square of all the frequencies at Γ, with the three acoustic ones as zero, is 151 cm⁻¹."]}, "run_times": {"this_calculation": ["VASP, revTPSS forces in one displaced cell for Γ phonons, 2 runs (4 atoms, 500 k-points, spin-polarised): 1.8 to 25 min each on 16 vCPUs (AMD EPYC)."]}}